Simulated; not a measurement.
{"step": "W(C2H5)Br4* → WBr4* + C2H5*", "face": "W(110)", "about": "Part of a network of reactions for the thermal atomic layer deposition of W on itself. The slab was cut from the crystal at rev-vdW-DF2's lattice (a = 3.172 Å), and is 6.7 Å thick, with its lowest 50% of atoms held. In rev-vdW-DF2's tests of this slab with Cl, CO and an adatom, a finer k-mesh than the energies' moved an energy of adsorption by up to 0.04 eV (2.1%), a wider cell (where the site was the same) by 0.010 eV (0.5%), and more held layers by 0.02 eV (0.8%), where the percentages are of those energies' mean size.", "method": "Plane-wave PAW DFT in our DFT code. rev-vdW-DF2 made the structures and vibrations, from starts that learned potentials proposed, and r²SCAN+rVV10, optB88-vdW and RPBE are single points on those structures. optB88-vdW is close kin to rev-vdW-DF2, so their agreement shows little, and RPBE has no dispersion, so it binds large fragments too weakly. A star marks what is adsorbed. Each fragment is alone in its cell on a clean face, where a film that grows is crowded and rough. Energies are electronic, with no zero-point energy unless they say so. The slab is W64, with its lowest 32 atoms held, in a cell of 1.14 nm² by 25 Å, with a dipole correction. Its k-mesh is 3×3 for structures and 3×3 for energies, which are extrapolated from a Gaussian smearing of 0.2 eV. Each energy had a search for lower electronic states. rev-vdW-DF2's also tested for a magnet, and the other methods have spin only where it found one. Wavenumbers are with the slab held still, so by the reduced mass the stretch of a bond to one of its atoms is too low, by up to about half where that atom is much the lighter. Reactants and products are each at their lowest found, and apart, from runs that aren't among those timed here. Atoms count as bonded within 1.22 times the sum of their covalent radii plus 0.1 Å, and hollows of different stacking aren't told apart.", "search": "The learned potential PET-MAD began 36 scans and 80 guesses with the bonds half made, and refined the lowest. Another learned potential climbed from 32 copies of the lowest tops. DFT tried 4 of the lowest paths, and a lower one may exist. Moves between sites and conformers are taken to be faster than the step. One calculator jumped between all these structures, which is the likely cause of any warning on its trajectory's energy.", "known_errors": ["Against 15 barriers of small molecules on Ru, Rh, Ir and NiAl, derived from measurements (three are those of functionals that match molecular beams, one of them RPBE), the mean absolute error was 0.41 eV (46% of the mean size) in rev-vdW-DF2, 0.50 (55%) in r²SCAN+rVV10, 0.35 (39%) in optB88-vdW and 0.16 (18%) in RPBE. On average rev-vdW-DF2 put the 7 from the gas 0.56 eV (77%) too low, the 5 splittings on the surface 0.29 eV (31%) too low and the 3 recombinations 0.28 eV (22%) too high. In rev-vdW-DF2, 29 differences between them of over 0.2 eV (0.87 on average) were 58% off, and 86% had the right sign. So rev-vdW-DF2 missed our pass mark (0.2 eV and 25%, with differences under 50% off and 85% right in sign). RPBE met it. Trends between faces are barely tested. No measured case had a halogen, a precursor or a large ligand, or was on Mo or a silicide.", "In all 26 whole reactions that were checked against tabulated enthalpies (of metal halides, carbonyls and RuO₄), all four methods put the way from the gaseous precursor to the film too far uphill, by a mean 1.6 to 1.9 eV a molecule (47% to 57% of the mean size). Their spread doesn't show this error, and how it's shared among the steps is unknown.", "A random 162 steps were searched again on PET-MAD alone, about three times as hard and from another seed. In rev-vdW-DF2 its top was over 0.1 eV lower (about 14% of a typical barrier) in 24, and that much higher in 11. Only 10 of the lower ones were converged saddles that lead to the products, and those were at most 0.5 eV lower.", "As a test of the program alone, VASP made r²SCAN+rVV10 single points on the same structures for 1099 steps of smaller fragments without spin. Its barriers differed from our DFT code's by a mean 0.004 eV (0.6% of their mean size), and by at most 0.03."], "outcome": "On the lowest proposed path DFT couldn't converge this step's saddle, so the barrier is only an estimate, which may be too high or too low. The top is no stationary point: DFT relaxed it with its reacting coordinates held where PET-MAD's path was highest, and with springs on any other bond within the adsorbate that was about to part. Its distances from the slab were held too, as a first relaxation slid away from that point or was otherwise unsound. ", "in_rev-vdW-DF2": {"apart": {"WBr4*": "W to 4 W; Br to 1 W (×2); Br to 3 W (×2)", "C2H5*": "C to 3 W; H to 1 W (×3); C to 1 W"}, "at_the_top": {"bonds_to_the_slab_Å": {"W1–W(s)": [2.57, 2.57, 2.7, 3.21], "Br2–W(s)": [2.64, 2.72, 3.0], "Br3–W(s)": [2.67], "Br4–W(s)": [2.59, 2.75, 2.81], "Br5–W(s)": [2.57, 2.71, 2.79]}, "own_bonds_Å": {"W1–Br2": 3.04, "W1–Br3": 2.57, "W1–Br4": 3.04, "W1–Br5": 3.06, "W1–C6": 2.58, "C6–C9": 1.51}, "bader_charge_e": -1.71, "bader_charges_e": {"W1": 0.53, "Br2": -0.49, "Br3": -0.49, "Br4": -0.48, "Br5": -0.47, "C6": -0.28, "C9": 0.03}, "work_function_eV": {"clean": 5.02, "with_it": 4.28}, "d_band_centre_of_the_bonded_atoms_when_clean_eV": 0.0, "largest_move_of_a_slab_atom_Å": 0.15, "wavenumbers_cm-1": "70i 53i 32 56 65 69 73 82 95 105 108 123 141 145 152 159 173 178 201 248 267 475 875 905 989 1077 1207 1350 1371 1426 1431 2883 2898 2936 2946 2982", "structure_Å": "W1 0.00 0.00 2.00; Br2 0.85 2.91 2.22; Br3 -2.09 1.30 2.72; Br4 3.04 0.08 2.13; Br5 -2.39 -1.91 2.10; C6 1.14 -2.01 3.16; H7 1.88 -2.55 2.55; H8 1.70 -1.38 3.88; C9 0.21 -2.95 3.88; H10 0.78 -3.59 4.58; H11 -0.31 -3.64 3.19; H12 -0.56 -2.42 4.47; W(s) -1.14 -1.12 -0.01; W(s) -2.09 1.47 0.06; W(s) 1.54 -1.19 0.13; W(s) 0.67 1.48 0.00; W(s) -0.27 4.09 0.04; W(s) 2.52 4.05 0.00; W(s) 4.36 -1.16 0.07; W(s) 3.46 1.48 0.00; W(s) -2.96 -3.69 0.03; W(s) -3.96 -1.09 0.04"}}, "notes": ["W(C2H5)Br4* has no energy, as it relaxed to W(C2H5)* + 4 Br*."], "run_times": ["a search for a fragment's poses with the learned potential PET-MAD (76 atoms): 988 s on 16 vCPUs (Intel Xeon).", "a search for a step's saddles with the learned potential PET-MAD (76 atoms): 3,158 s on 16 vCPUs (AMD EPYC).", "rev-vdW-DF2 search for a saddle and its ends in our DFT code, with the learned potential PET-MAD choosing the steps (76 atoms): 6,872 s on 16 vCPUs (AMD EPYC).", "rev-vdW-DF2 relaxation of a slab in our DFT code (64 atoms): 78 s on 16 vCPUs (Intel Xeon).", "rev-vdW-DF2 single point on a slab in our DFT code, with a search for lower electronic states, 3 runs (64 to 76 atoms): 122 to 415 s each on 16 vCPUs (AMD EPYC, Intel Xeon).", "r²SCAN+rVV10 single point on a slab in our DFT code, with a search for lower electronic states, 2 runs (64 to 76 atoms): 145 to 151 s each on 16 vCPUs (AMD EPYC).", "optB88-vdW single point on a slab in our DFT code, with a search for lower electronic states, 2 runs (64 to 76 atoms): 45 to 91 s each on 16 vCPUs (AMD EPYC, Intel Xeon).", "RPBE single point on a slab in our DFT code, with a search for lower electronic states, 2 runs (64 to 76 atoms): 29 to 179 s each on 16 vCPUs (AMD EPYC, Intel Xeon).", "searches for saddles and their ends with a learned potential, and not DFT (76 atoms): 42 s on one shared H100.", "rev-vdW-DF2 relaxation of a held top in our DFT code, with the learned potential PET-MAD choosing the steps (76 atoms): 540 s on 16 vCPUs (Intel Xeon).", "rev-vdW-DF2 force constants of an adsorbate by finite differences in our DFT code, 2 runs (76 atoms): 2,283 to 3,156 s each on 16 vCPUs (Intel Xeon)."]}